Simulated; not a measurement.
{"material": "amorphous Ge₁₂Te₄₉Se₃₉", "family": "infrared chalcogenide glasses", "design": {"base": "Te", "second": "Ge", "second_percent": 12, "third": "Se", "third_percent": 39, "fourth": null, "fourth_percent": 0}, "nominal_atomic_percent": {"Ge": 12.0, "Se": 39.0, "Te": 49.0}, "method": "One cell of this glass, which learned potentials quenched from the melt and DFT then relaxed. One cell's values scatter about the glass's. The melts were cooled under a load, which was chosen to bring six trial glasses near their measured densities. So fast a quench leaves more disorder than a real glass has, and the composition may really crystallise or unmix. VASP then calculated the cells in r²SCAN+rVV10 at one k-point, without spin. A cell counts as relaxed if no force is over 0.15 eV/Å. A learned potential proposes how the ions follow a strain or a field, and directions in which it slides are pinned. That can leave one cell's modulus a fifth too high. The moduli are Voigt's averages, an upper bound. Neighbours are counted within 0.4 Å of the sum of their covalent radii but not across four-membered rings, and their means are over the atoms. The mean bond length averages each kind of bond's median. The formation energy is from the elements' crystals and molecules, whose runs had their own cutoff and k-meshes, with no correction. The electrons' responses are plain r²SCAN's. The spectrum is of independent electrons on a finer mesh, with the empty bands raised by HSE06's shift. Tauc's line is fitted where α is 100,000 to 400,000 per cm. The index is at 1550 nm, from that spectrum alone. The index leaves out the defects' absorption, below the Tauc gap or under 0.25 eV in r²SCAN. A nearly gapless cell's index can be a fifth from the others'.", "check_against_measurements": {"summary": "Against measurements on chalcogenide films and glasses, this method's mean error, and its root-mean-square error in a change, were: density 3% low and 4% (32 cases, and 1 with no value); Young's modulus 14% low and 20% (32 cases); index 7% high and 11% (18 cases); dielectric constant κ 4% high and 24% (8 cases, and 2 with no value); Tauc gap 22% low and 29% (27 cases). Over amorphous materials of all sorts, they were 1% high and 2% for 50 bond lengths, and 1% high and 13% for 53 coordination numbers. Between like materials the Tauc gap did no better than predicting no change. There were too few cases to judge dielectric constant κ. No formation energy or thermal conductivity was compared.", "properties": {"density": {"bar": "met", "least_change_taken_as_resolved": "10%"}, "Young's modulus": {"bar": "missed, with an error in a change of 20%, against a bar of 13% and 44% for predicting no change", "least_change_taken_as_resolved": "22%"}, "refractive index": {"bar": "missed, with an error in a change of 11%, against a bar of 3.5% and 22% for predicting no change", "least_change_taken_as_resolved": "13%"}, "mean bond length": {"bar": "missed, with an error in a change of 2.7% among films, against a bar of 2% and 22% for predicting no change", "least_change_taken_as_resolved": "4%"}, "mean coordination number": {"bar": "missed, with an error in a change of 13% (15% among films), against a bar of 10% and 69% for predicting no change", "least_change_taken_as_resolved": "17%"}}, "failed": {"Tauc gap, between like materials": "an error in a change of 29%, against a bar of 9% and 24% for predicting no change"}}, "atoms_in_the_cell": {"Ge": 12, "Se": 39, "Te": 49}, "density_g_per_cm3": 5.088, "youngs_modulus_gpa": 17.92, "mean_coordination": 2.28, "mean_bond_length_angstrom": 2.573, "formation_energy_ev_per_atom": 0.002, "refractive_index": 4.096, "tauc_gap_ev": 0.637, "bulk_modulus_gpa": 13.986, "shear_modulus_gpa": 6.965, "hse06_gap_between_levels_at_gamma_ev": 0.832, "failures": ["It gave no response to a field. Its ε∞ was very uneven or far too large, as a level in the gap can make it, and is left out."], "structure_from_the_learned_potential": {"cubic_cell_side_angstrom": 14.946, "positions_angstrom": {"Ge": [[3.979, 13.34, 1.594], [6.571, 11.434, 9.103], [12.209, 0.721, 2.237], [5.775, 14.905, 9.704], [12.001, 10.53, 5.234], [5.958, 8.956, 7.423], [14.599, 10.94, 11.437], [0.539, 14.454, 1.23], [12.069, 12.679, 11.078], [8.57, 13.335, 11.485], [9.908, 4.057, 12.651], [10.547, 2.061, 14.879]], "Se": [[12.033, 8.126, 8.342], [1.785, 12.621, 2.091], [7.206, 6.857, 0.946], [4.355, 0.747, 1.384], [4.551, 10.209, 8.885], [0.956, 1.583, 2.368], [1.088, 14.564, 13.877], [11.943, 13.685, 13.233], [12.693, 2.598, 0.832], [11.539, 5.918, 12.848], [1.324, 5.065, 3.787], [9.926, 0.431, 1.554], [3.859, 13.848, 10.687], [0.799, 2.043, 10.872], [12.259, 10.306, 11.165], [11.244, 11.712, 7.126], [14.679, 5.489, 0.535], [0.138, 11.071, 13.711], [2.733, 13.214, 8.728], [4.974, 12.82, 3.697], [12.478, 1.47, 4.415], [8.865, 3.738, 14.786], [5.039, 12.334, 14.65], [1.066, 9.498, 10.287], [13.295, 13.635, 1.679], [7.438, 0.492, 11.36], [8.219, 4.269, 10.914], [10.221, 13.386, 9.765], [6.698, 13.54, 8.013], [2.943, 0.62, 5.619], [14.313, 11.051, 4.978], [7.017, 11.554, 11.43], [8.038, 10.018, 7.913], [8.331, 12.474, 5.271], [5.369, 2.114, 8.818], [10.874, 1.868, 12.517], [14.268, 13.105, 10.34], [6.243, 6.65, 7.702], [5.361, 9.286, 5.107]], "Te": [[0.39, 0.904, 4.76], [0.638, 5.937, 9.258], [12.622, 9.867, 14.214], [7.398, 12.374, 2.918], [9.708, 9.478, 14.559], [1.112, 4.002, 7.37], [14.932, 10.436, 7.452], [12.008, 13.924, 5.885], [9.601, 12.91, 13.816], [1.85, 8.532, 6.738], [10.099, 6.577, 9.092], [6.977, 9.195, 2.038], [4.984, 4.312, 0.839], [9.745, 6.944, 0.653], [9.412, 14.805, 5.369], [13.992, 5.15, 12.989], [14.849, 1.876, 13.271], [10.226, 2.204, 9.041], [12.347, 4.429, 6.389], [6.59, 1.848, 6.467], [2.631, 3.481, 14.377], [9.763, 3.227, 6.401], [7.198, 2.398, 3.325], [9.188, 4.321, 3.474], [3.156, 10.497, 5.198], [6.29, 5.434, 12.174], [12.676, 4.968, 3.63], [12.254, 4.009, 9.62], [1.836, 0.55, 7.89], [4.386, 9.863, 0.12], [6.769, 8.091, 11.431], [14.458, 6.821, 4.654], [3.429, 6.432, 4.109], [13.622, 1.535, 9.526], [3.12, 9.544, 12.415], [3.759, 6.716, 1.283], [8.875, 8.598, 4.089], [13.309, 9.212, 1.893], [4.101, 2.23, 12.467], [2.712, 6.821, 12.887], [5.754, 0.693, 14.218], [11.703, 7.958, 5.807], [7.707, 6.207, 5.168], [3.748, 5.252, 7.175], [10.827, 10.848, 2.93], [3.28, 5.749, 10.361], [5.147, 3.758, 4.962], [9.462, 8.036, 11.528], [0.618, 7.87, 0.711]]}}, "structure_relaxed_by_dft": {"cubic_cell_side_angstrom": 14.933, "positions_angstrom": {"Ge": [[3.994, 13.38, 1.518], [6.56, 11.392, 9.064], [12.113, 0.848, 2.385], [5.543, 14.746, 9.623], [12.06, 10.492, 5.135], [5.983, 8.868, 7.461], [14.586, 10.878, 11.255], [0.546, 14.505, 1.363], [12.03, 12.693, 11.225], [8.521, 13.44, 11.404], [9.898, 4.086, 12.549], [10.517, 2.029, 14.797]], "Se": [[11.777, 8.103, 8.179], [1.823, 12.662, 2.183], [7.187, 6.887, 0.87], [4.376, 0.776, 1.235], [4.587, 10.057, 9.005], [0.986, 1.646, 2.488], [0.948, 14.436, 13.964], [11.829, 13.597, 13.415], [12.569, 2.686, 0.929], [11.529, 5.94, 12.591], [1.919, 5.058, 4.138], [9.887, 0.433, 1.547], [3.747, 13.653, 10.759], [0.594, 1.974, 10.93], [12.243, 10.307, 11.122], [11.318, 11.633, 7.08], [14.327, 5.319, 0.501], [0.59, 10.804, 13.512], [2.584, 12.879, 8.84], [5.077, 12.894, 3.587], [12.252, 1.695, 4.554], [8.799, 3.702, 14.676], [4.982, 12.387, 14.504], [1.031, 9.514, 10.018], [13.274, 13.754, 1.924], [7.296, 0.541, 11.11], [8.193, 4.306, 10.839], [10.285, 13.484, 9.812], [6.508, 13.445, 7.891], [2.893, 0.439, 5.746], [14.348, 10.99, 4.781], [7.054, 11.583, 11.37], [8.069, 9.95, 7.93], [8.297, 12.565, 5.216], [4.721, 1.849, 8.782], [10.976, 1.975, 12.424], [14.25, 13.168, 10.545], [6.246, 6.516, 7.764], [5.429, 9.442, 5.172]], "Te": [[0.443, 0.819, 4.835], [0.489, 6.496, 9.196], [12.545, 9.529, 14.192], [7.485, 12.382, 2.804], [9.775, 9.382, 14.553], [0.808, 4.093, 7.741], [0.001, 10.488, 7.291], [12.067, 13.861, 6.046], [9.396, 12.992, 13.805], [1.805, 8.489, 6.636], [9.893, 6.503, 9.011], [7.166, 9.282, 1.98], [4.78, 4.322, 1.069], [9.733, 6.754, 0.544], [9.555, 14.803, 5.203], [13.871, 4.971, 12.92], [14.702, 1.758, 13.328], [10.229, 2.12, 8.274], [13.218, 4.492, 6.657], [6.831, 2.706, 7.433], [2.538, 3.44, 14.518], [9.567, 4.107, 6.413], [7.329, 2.226, 3.21], [9.325, 4.285, 3.336], [3.193, 10.63, 5.433], [6.34, 5.352, 12.243], [13.39, 4.404, 3.857], [11.98, 3.729, 9.676], [1.573, 0.082, 7.902], [4.395, 9.9, 0.153], [6.724, 7.997, 11.431], [0.074, 6.791, 3.947], [3.857, 6.751, 4.296], [13.478, 1.331, 9.503], [2.772, 9.662, 12.683], [3.954, 6.901, 1.488], [9.16, 8.584, 3.94], [13.272, 9.247, 1.925], [3.935, 2.395, 12.448], [2.257, 6.934, 12.959], [5.622, 0.61, 13.95], [11.857, 7.874, 5.623], [7.769, 6.144, 4.716], [3.882, 5.56, 7.295], [10.873, 10.961, 2.856], [3.06, 6.175, 10.222], [5.557, 3.253, 5.004], [9.421, 8.076, 11.492], [0.57, 7.573, 0.845]]}}, "run_times": ["melt and quench on a learned NEP in LAMMPS, and an anneal on PET-MAD-S 1.6, 6 runs (100 atoms): 1,088 to 1,169 s each on 4 vCPUs (AMD EPYC).", "r²SCAN+rVV10 relaxation in VASP, 6 runs (100 atoms): 899 to 3,260 s each on 16 vCPUs (AMD EPYC, Intel Xeon).", "r²SCAN response to a field in VASP, 4 runs (100 atoms): 3,242 to 14,301 s each on 16 vCPUs (AMD EPYC, Intel Xeon).", "r²SCAN+rVV10 force constants in VASP, 4 runs (100 atoms): 783 to 1,139 s each on 16 vCPUs (AMD EPYC).", "r²SCAN+rVV10 elastic constants in VASP, 6 runs (100 atoms): 973 to 3,194 s each on 16 vCPUs (AMD EPYC, Intel Xeon).", "HSE06 levels in VASP, 4 runs (100 atoms): 242 to 347 s each on 16 vCPUs (AMD EPYC).", "r²SCAN optical spectrum in VASP, 4 runs (100 atoms): 476 to 950 s each on 16 vCPUs (AMD EPYC, Intel Xeon)."]}